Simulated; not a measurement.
{"material": "Fd-3m LaNi₂(111) on P-3m1 Ni₂In₃(10-10)", "family": "joints between two conductors", "design": {"substrate": "Ni2In3", "film": "LaNi2", "fit": 1}, "method": "One abrupt interface between two stoichiometric slabs in vacuum, at 0 K, with the film strained to the substrate. Indices are on the axes of each space group's standard setting. Each crystal was relaxed beforehand in r²SCAN+rVV10 in VASP. The learned potential PET-MAD ranked its faces and endings, and with D3 chose the arrangement, and but for magnetic metals and some other magnets set the film's thinning and inner displacements and each slab's far face, which DFT holds as they are. r²SCAN+rVV10 in our DFT code (PAW, 480 eV, dipole correction) relaxed up to 6 Å on each side of the interface, and the same atoms of each slab alone, for up to three pairs of endings. The values are those of the pair with the highest work of separation less the cost of its two cuts, which is the potential's less what the bare slabs gain in DFT. That pair's bare film is then compared, by its shape, with a table, made once beforehand, of the substrates that this library's calculations relaxed for the same cut of its face. Here the most like of them lies clearly above the lowest in a cell that tiles this one, of those with no more paired anions. So the film is also started from that lowest slab, strained to fit, and relaxed and run in the same way as the search's. It ends 0.18 J/m² lower, so the work of separation, the film's bare levels and the contact potential are that film's.", "check_against_measurements": {"summary": "The works were compared with published values for 30 pairs. The 6 pairs of solid elements, whose values rest on estimated surface energies, were 0.27 J/m² off (root mean square), but the 24 of a metal on a carbide, nitride or boride, mostly measured as liquid drops and then raised by 28% (the median by which the solid metals' calculated surface energies exceed their liquids' measured surface tensions), were 1.3 J/m² too high on average, and their differences hardly beat predicting none (1.15 against 1.26 J/m²). The work functions of 41 faces, nearly all of elements, were 0.31 eV off, and 0.11 eV too low on average. Works between other compounds, and the distance, are unchecked. About a fifth of the library was added after this comparison: most of its magnets, ordered alloys and semimetals, every crystal of over 24 atoms, and those with Pr, Nd or a noble gas.", "properties": {"work of separation": {"bar": "missed, with an error in a change of 1.18 J/m², against a bar of 0.45 and 1.44 for predicting no change", "least_change_taken_as_resolved": "1.45 J/m²"}, "contact potential": {"bar": "missed, with an error in a change of 0.41 eV, against a bar of 0.30 and 0.82 for predicting no change", "least_change_taken_as_resolved": "0.45 eV"}}}, "warnings": ["Nothing tests how far the two crystals would react in time, or whether this interface could be grown. Other faces, endings or oxygen contents can give very different values."], "caution": "Some of these results are doubtful; see the notes after them.", "substrate": {"formula": "Ni2In3", "space_group": "P-3m1", "lattice_lengths_A": [4.377, 4.377, 5.264], "face": "(10-10)", "cells_in_the_ending": 1, "outer_planes_before_relaxing": "NiIn, NiIn at 1.3 Å, In at 2.5 Å", "on_the_relaxed_bare_face": "each element's outermost atom lies at a depth of 0.0 Å for In and 0.2 Å for Ni", "bare_work_function_eV": 4.3}, "film": {"formula": "LaNi2", "space_group": "Fd-3m", "lattice_lengths_A": [7.277, 7.277, 7.277], "face": "(111)", "cells_in_the_ending": 1, "outer_planes_before_relaxing": "Ni, La at 0.5 Å, Ni₃ at 2.1 Å", "on_the_relaxed_bare_face": "each element's outermost atom lies at a depth of 0.0 Å for La and 0.7 Å for Ni", "note": "The lattice lengths are the unstrained crystal's, and the bare levels the strained film's.", "bare_work_function_eV": 3.18}, "fit": "2 cells of LaNi₂(111) on 2 of Ni₂In₃(10-10), with [10-1] along [0001], in 46.1 Å² and 76 atoms; the film is strained by +2.3% and −1.8% in the plane and −0.2% along its normal", "values": {"work_of_separation_J_per_m2": null, "shortest_distance_across_A": 2.49, "contact_potential_eV": -1.12}, "standard_errors": {"work_of_separation_J_per_m2": null, "shortest_distance_across_A": 0.07, "contact_potential_eV": 0.36}, "definitions": {"work_of_separation_J_per_m2": "The energy to part the interface into two relaxed slabs, with the film still strained.", "shortest_distance_across_A": "The shortest distance between an atom of the substrate and one of the film.", "contact_potential_eV": "The film's work function less the substrate's, on the bare faces that join.", "standard_errors": "Rough allowances for tied endings or joined cells, a field in a slab, charge in r²SCAN's bands or a semimetal's gap on the k-mesh. They aren't statistical, and leave out the method's own error."}, "search": ["Ni₂In₃ ends, before relaxing and in one cell of its face, in NiIn, NiIn at 1.3 Å, In at 2.5 Å", "LaNi₂ ends, before relaxing and in one cell of its face, in Ni, La at 0.5 Å, Ni₃ at 2.1 Å"], "other_endings": ["with LaNi₂ ending in La, Ni₃ at 1.6 Å, the search's own cells rank 0.07 J/m² behind in the same DFT, and that pair was taken no further", "with Ni₂In₃ ending in In, NiIn at 1.3 Å, NiIn at 2.5 Å, the search's own cells rank 0.16 J/m² behind in the same DFT, and that pair was taken no further", "another pair of endings ties with the first, in this ranking or in the potential's alone, so its values could have come first"], "bonding": "shortest distance across 2.49 Å (Ni–Ni, the film's atom first); contacts within 1.17 times their covalent radii and 0.7 Å of both atoms' shortest: Ni–Ni 4.3 per nm² at 2.49–2.54 Å, Ni–In 4.3 per nm² at 2.55–2.56 Å, La–Ni 10.9 per nm² at 2.98–3.15 Å, La–In 4.3 per nm² at 3.26–3.51 Å", "structure": {"cell_A": [[0.0, 5.264, 0.0], [-8.754, 0.0, 0.0], [0.0, 0.0, 40.96]], "symbols": "In Ni In Ni In In Ni In Ni In In Ni In Ni In In Ni In Ni In In Ni In Ni In In Ni In Ni In In Ni In Ni In In Ni In Ni In La Ni Ni Ni La Ni La Ni Ni Ni La Ni La Ni Ni Ni La Ni La Ni Ni Ni La Ni La Ni Ni Ni La Ni La Ni Ni Ni La Ni", "substrate_atoms": 40, "positions_from_the_learned_potential_A": [[-2.18, 4.99, 6.76], [-8.75, 4.53, 8.03], [-0.0, 1.89, 7.91], [-2.19, 0.73, 9.3], [-2.19, 3.37, 9.35], [-8.75, 0.03, 10.55], [-2.19, 4.5, 11.83], [-2.19, 1.85, 11.84], [-4.38, 0.74, 13.08], [-4.38, 3.4, 13.08], [-2.19, 0.0, 14.34], [-0.0, 4.52, 15.6], [-0.0, 1.86, 15.6], [-2.19, 0.74, 16.87], [-2.19, 3.38, 16.91], [-4.38, 5.23, 18.13], [-2.16, 4.53, 19.38], [-2.2, 1.85, 19.51], [-4.36, 0.92, 20.58], [-4.44, 3.64, 20.74], [-6.56, 4.99, 6.76], [-4.37, 4.53, 8.03], [-4.38, 1.89, 7.91], [-6.56, 0.73, 9.3], [-6.57, 3.37, 9.35], [-4.38, 0.03, 10.55], [-6.56, 4.5, 11.83], [-6.57, 1.85, 11.84], [-8.75, 0.74, 13.08], [-8.75, 3.4, 13.08], [-6.57, 0.0, 14.34], [-4.38, 4.52, 15.6], [-4.38, 1.86, 15.6], [-6.55, 0.78, 16.83], [-6.57, 3.44, 16.83], [-8.73, 5.26, 18.09], [-6.56, 4.57, 19.58], [-6.48, 1.88, 19.24], [-8.62, 0.67, 20.54], [-8.73, 3.3, 20.55], [-1.13, 2.25, 34.2], [-7.09, 3.34, 32.66], [-7.1, 0.8, 32.65], [-0.52, 4.71, 32.66], [-0.41, 2.04, 31.11], [-6.29, 2.04, 30.55], [-7.76, 4.67, 30.05], [-5.58, 0.72, 28.5], [-5.58, 3.36, 28.5], [-7.78, 2.04, 28.49], [-7.79, 4.68, 26.91], [-0.5, 2.03, 26.47], [-6.35, 2.06, 25.8], [-8.59, 0.73, 24.41], [-8.58, 3.29, 24.38], [-6.36, 4.63, 24.43], [-6.5, 1.67, 22.49], [-7.84, 4.6, 22.55], [-5.51, 4.88, 34.2], [-2.71, 0.71, 32.66], [-2.72, 3.44, 32.65], [-4.9, 2.07, 32.66], [-4.79, 4.67, 31.11], [-1.91, 4.67, 30.55], [-3.38, 2.03, 30.05], [-1.2, 3.35, 28.5], [-1.2, 0.73, 28.5], [-3.4, 4.67, 28.49], [-3.4, 2.03, 26.91], [-4.88, 4.69, 26.48], [-1.99, 4.65, 25.76], [-4.21, 3.46, 24.38], [-4.22, 0.71, 24.41], [-1.99, 2.09, 24.4], [-1.97, 5.14, 22.42], [-3.56, 2.11, 22.57]], "relaxed_positions_A": [[-2.18, 4.99, 6.76], [-8.75, 4.53, 8.03], [-0.0, 1.89, 7.91], [-2.19, 0.73, 9.3], [-2.19, 3.37, 9.35], [-8.75, 0.03, 10.55], [-2.19, 4.5, 11.83], [-2.19, 1.85, 11.84], [-4.38, 0.74, 13.08], [-4.38, 3.4, 13.08], [-2.19, 0.0, 14.34], [0.0, 4.52, 15.6], [0.0, 1.86, 15.6], [-2.18, 0.74, 16.86], [-2.19, 3.38, 16.9], [-4.36, 5.24, 18.11], [-2.15, 4.52, 19.38], [-2.16, 1.85, 19.52], [-4.35, 0.89, 20.56], [-4.42, 3.59, 20.68], [-6.56, 4.99, 6.76], [-4.37, 4.53, 8.03], [-4.38, 1.89, 7.91], [-6.56, 0.73, 9.3], [-6.57, 3.37, 9.35], [-4.38, 0.03, 10.55], [-6.56, 4.5, 11.83], [-6.57, 1.85, 11.84], [-8.75, 0.74, 13.08], [-8.75, 3.4, 13.08], [-6.57, 0.0, 14.34], [-4.38, 4.52, 15.6], [-4.38, 1.86, 15.6], [-6.55, 0.76, 16.83], [-6.56, 3.44, 16.83], [-8.73, 5.25, 18.09], [-6.55, 4.57, 19.5], [-6.49, 1.88, 19.24], [-8.6, 0.67, 20.54], [-8.69, 3.31, 20.56], [-1.16, 2.26, 34.26], [-7.12, 3.35, 32.71], [-7.13, 0.81, 32.7], [-0.55, 4.71, 32.71], [-0.44, 2.04, 31.16], [-6.31, 2.05, 30.6], [-7.78, 4.67, 30.1], [-5.6, 0.73, 28.55], [-5.61, 3.36, 28.55], [-7.8, 2.05, 28.55], [-7.8, 4.69, 26.96], [-0.52, 2.04, 26.49], [-6.37, 2.07, 25.84], [-8.61, 0.75, 24.44], [-8.6, 3.28, 24.41], [-6.36, 4.64, 24.45], [-6.47, 1.67, 22.5], [-7.91, 4.62, 22.6], [-5.53, 4.89, 34.26], [-2.74, 0.72, 32.71], [-2.75, 3.44, 32.7], [-4.92, 2.08, 32.71], [-4.82, 4.67, 31.16], [-1.94, 4.68, 30.6], [-3.41, 2.04, 30.1], [-1.23, 3.36, 28.55], [-1.23, 0.73, 28.55], [-3.43, 4.68, 28.55], [-3.4, 2.04, 26.96], [-4.9, 4.69, 26.51], [-2.01, 4.66, 25.78], [-4.22, 3.47, 24.41], [-4.24, 0.71, 24.45], [-1.99, 2.09, 24.41], [-2.02, 5.1, 22.4], [-3.61, 2.1, 22.6]], "largest_force_eV_per_A": 0.017}, "notes_on_the_results": {"warnings": ["Alone, the slab of LaNi₂ has rearranged, moving an atom of La by 3.2 Å. Its bare levels are that slab's, and the work is measured against it.", "The joined cell is the search's own, and wasn't started again from the lower bare film, so it may not be the lowest. A lower one would have a higher work, and could have another line-up and dipole.", "The comparison with measurements had each search's own bare slabs and joined cell, so it doesn't test a work that is found this way."], "why_null": "Values of work_of_separation_J_per_m2 that aren't known to be sound are left out."}, "run_times": ["structure search with the learned potential PET-MAD and D3 (76 atoms): 275 s on 16 vCPUs (AMD EPYC).", "r²SCAN+rVV10 relaxation of a slab in our DFT code, 4 runs (36 to 76 atoms): 116 to 922 s each on 16 vCPUs (AMD EPYC).", "r²SCAN+rVV10 single point of a slab in our DFT code, 4 runs (36 to 76 atoms): 143 to 1,184 s each on 16 vCPUs (AMD EPYC, Intel Xeon).", "r²SCAN+rVV10 relaxation of a slab in our DFT code, 3 runs (40 to 76 atoms): 43 to 224 s each on 16 vCPUs (AMD EPYC, Intel Xeon).", "r²SCAN+rVV10 single point of a slab in our DFT code, 3 runs (40 to 76 atoms): 30 to 141 s each on 16 vCPUs (AMD EPYC).", "r²SCAN+rVV10 relaxation of the film that starts from the table's slab in our DFT code (36 atoms): 762 s on 16 vCPUs (Intel Xeon).", "r²SCAN+rVV10 single point of the film that starts from the table's slab in our DFT code (36 atoms): 370 s on 16 vCPUs (Intel Xeon)."]}